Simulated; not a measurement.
{"formula": "Nb4RhPt3", "space_group": "P4/mmm", "property": "electric field gradients and quadrupole couplings", "method": {"name": "r²SCAN", "program": "dft", "known_error": "These runs use's own PAW data, which differ from the ground state's."}, "notes": ["The gradients are for atoms at rest. Vzz is the tensor's principal value of largest size. A coupling is the size of eQVzz/h, for the isotope's tabulated quadrupole moment Q (Stone, IAEA, INDC(NDS)-0833, 2021). A site's number counts its element's sites in the structure's order.", "Spin–orbit coupling is left out, which can move the gradients at and beside Pt. In our tests it moved some heavy elements' by next to nothing, and Bi's in Bi₂Se₃ by over half."], "caution": "Some of these results are doubtful; see the notes after them.", "values": {"sites": {"Nb1": {"Vzz_1e21_V_per_m2": -1.75, "asymmetry": 0.0, "isotope": "93Nb", "quadrupole_coupling_size_MHz": 13.6, "highest_NQR_line_MHz": 2.26}, "Nb2": {"Vzz_1e21_V_per_m2": 0.94, "asymmetry": 0.0, "isotope": "93Nb", "quadrupole_coupling_size_MHz": 7.29, "highest_NQR_line_MHz": 1.22}, "Rh": {"Vzz_1e21_V_per_m2": 2.36, "asymmetry": 0.0}, "Pt1": {"Vzz_1e21_V_per_m2": -13.2, "asymmetry": 0.0, "Vzz_axis": "along c"}, "Pt2": {"Vzz_1e21_V_per_m2": -10.8, "asymmetry": 0.0, "Vzz_axis": "along c"}}}, "structure": {"cell": {"a": 2.809, "c": 16.24}, "sites": [["Nb", "2g", 0, 0, 0.1195], ["Nb", "2g", 0, 0, 0.3733], ["Rh", "1c", 0.5, 0.5, 0], ["Pt", "1d", 0.5, 0.5, 0.5], ["Pt", "2h", 0.5, 0.5, 0.2481]], "relaxed_in": "r²SCAN", "starting_structure": "a calculated one from the Alexandria database"}, "ground_state": {"method": "r²SCAN", "program": "dft", "energy_above_hull_meV_per_atom": 20, "magnetic_order": "none"}, "notes_on_the_results": {"notes": ["By Löwdin's projections in the DFT code, Pt1's d orbitals hold 8.83 electrons, and dxy + dx²−y² − (dxz + dyz)/2 − dz² is 0.00, with z along the axis of Vzz; Pt2's d orbitals hold 8.84 electrons, and dxy + dx²−y² − (dxz + dyz)/2 − dz² is +0.01, with z along the axis of Vzz. These counts move charge from anions to cations, so they compare only between sites with like neighbours, and to about 0.03 electron. A positive imbalance makes Vzz more positive, but uneven p orbitals, which aren't counted, often outweigh it.", "The gradient at Pt1 and Pt2 is what is left of large parts that cancel.", "At Nb1, Nb2 and Rh, a coarser mesh of k-points may change the gradient by up to a quarter, or by 0.04 × 10²¹ V/m² where it is small.", "We haven't compared a gradient at Pt1 and Pt2 with measurement, so the known error doesn't cover it.", "The remaining notes are on the crystal's structure and ground state.", "The crystal lies 20 meV per atom above another structure of this formula, one from OQMD in space group C2/m."]}, "run_times": {"this_property": ["r²SCAN single point with electric field gradients (8 atoms, 3,072 k-points): 44 s on 4 vCPUs (Intel Xeon).", "r²SCAN single point with electric field gradients on a coarser k-mesh as a check (8 atoms, 1,536 k-points): 22 s on 4 vCPUs (Intel Xeon).", "r²SCAN single point (8 atoms, 676 k-points): 22 s on 4 vCPUs (Intel Xeon).", "Together these used 5.9 vCPU-minutes."]}}